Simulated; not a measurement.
{"formula": "Ba3LaIrO6", "space_group": "R-3c", "property": "band gap under pressure", "method": {"name": "r²SCAN, from cells of slightly less and more volume with the shape and atoms relaxed, at 0 K", "program": "dft", "known_error": "In our tests of r²SCAN on nine mostly stiff crystals without moments, the gap's dE/d ln V was on average 1.0 eV from the measured one and its dE/dP 7 meV per GPa, though a soft crystal's error per GPa can be many times that."}, "notes": ["The slopes leave out spin–orbit coupling, which can change them.", "The remaining notes are on the crystal's structure and ground state.", "In our tests on compounds of Rh, Ir, Pd, Pt or Au with oxygen or a halogen, the gap in r²SCAN was typically 30 to 50% narrower than HSE06's, which may itself be too wide.", "With spin–orbit coupling a gap in r²SCAN is usually too narrow, so it needn't be nearer the real one than the gap without."], "values": {"gap_slope_with_pressure_meV_per_GPa": 14.4, "gap_slope_with_log_volume_eV": -1.49, "least_direct_gap_slope_with_log_volume_eV": -1.96, "hydrostatic_bulk_modulus_GPa": 103}, "structure": {"cell": {"a": 10.362, "c": 11.957}, "sites": [["Ba", "18e", 0.3686, 0, 0.25], ["La", "6a", 0, 0, 0.25], ["Ir", "6b", 0, 0, 0], ["O", "36f", 0.0203, 0.174, 0.3932]], "relaxed_in": "r²SCAN", "starting_structure": "a guess, made by putting other elements into another crystal's structure, and relaxing or resizing it with learned potentials"}, "ground_state": {"method": "r²SCAN", "program": "dft", "energy_above_hull_meV_per_atom": 0, "band_gap_eV": 1.88, "band_gap_with_spin_orbit_eV": 1.76, "magnetic_order": "none"}, "notes_on_the_results": {"notes": ["With 2% less and more volume (steps of 0.02 in ln V), and the shape and atoms relaxed, the pressure changes by +2.16 and −1.97 GPa, which is a bulk modulus of 103 GPa. Each 1% of volume changes a by 0.39% and c by 0.23%.", "The r²SCAN gap changes by +29 meV when squeezed and by −31 meV when stretched, so dE/d ln V is −1.49 eV and dE/dP is 14.4 meV per GPa.", "The least direct gap changes by +39 meV when squeezed and by −40 meV when stretched, so its dE/d ln V is −1.96 eV and its dE/dP is 19.0 meV per GPa."]}, "run_times": {"this_property": ["r²SCAN relaxation in a fixed cell, 5 runs (22 atoms, 112 k-points): from 12 s (2 steps) to 17 s (3 steps) on 16 vCPUs (AMD EPYC), summing to 76 s.", "r²SCAN single point with band energies, 3 runs (22 atoms, 32 k-points, bands at 25 k-points): 11 to 12 s each on 16 vCPUs (AMD EPYC), summing to 34 s.", "Together these used 29 vCPU-minutes."]}}